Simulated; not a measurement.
{"formula": "PbB4O7", "space_group": "Pmn2_1", "property": "relaxed structure and ground state", "method": {"name": "revPBE+D3", "program": "dft", "in_general": "The crystal is relaxed with density functional theory in a plane-wave PAW code, using revPBE+D3, with spin. That is revPBE, a GGA functional, with the D3(BJ) correction for dispersion forces. DFT starts from a learned potential's guess (PET-MAD or PET-OMat) where that lies near the starting structure, and from the starting structure too where the guess goes far. A few collinear magnetic orders are tried wherever a moment survives, and the relaxation keeps the starting symmetry unless such an order lowers it. All this is at 0 K, for perfectly ordered crystals, without zero-point energy, spin–orbit coupling or a Hubbard U.", "caveats": ["Spin–orbit coupling, which is left out, may narrow this gap. In our tests on 186 insulators with lead, pooled over methods from PBE and r²SCAN to hybrids and G₀W₀, it took 0.3 eV off the gap in the median, and up to 1.4."]}, "values": {"volume_Å3_per_atom": 8.65, "density_g_per_cm3": 5.8, "formation_energy_eV_per_atom": -2.189, "band_gap_eV": 4.36, "least_direct_gap_eV": 5.02, "magnetic_order": "none"}, "structure": {"cell": {"a": 10.875, "b": 4.475, "c": 4.268}, "sites": [["Pb", "2a", 0, 0.2002, 0], ["B", "4b", 0.1221, 0.6743, 0.5013], ["B", "4b", 0.2487, 0.8232, 0.9747], ["O", "2a", 0, 0.7667, 0.394], ["O", "4b", 0.1363, 0.7288, 0.8349], ["O", "4b", 0.1436, 0.3596, 0.428], ["O", "4b", 0.2204, 0.8704, 0.3303]], "relaxed_in": "revPBE+D3", "starting_structure": "a measured one from the Crystallography Open Database", "before_relaxation": {"space_group": "Pmn2_1", "cell": {"a": 10.86, "b": 4.463, "c": 4.251}, "sites": [["Pb", "2a", 0, 0.1984, 0], ["B", "4b", 0.1224, 0.675, 0.4932], ["B", "4b", 0.2479, 0.82, 0.9652], ["O", "2a", 0, 0.765, 0.3842], ["O", "4b", 0.1361, 0.73, 0.8252], ["O", "4b", 0.1448, 0.362, 0.4182], ["O", "4b", 0.2195, 0.872, 0.3182]]}}, "measured": ["Measured at 293 K: a = 10.860 Å, b = 4.463 Å and c = 4.251 Å (Corker and Glazer, Acta Crystallographica B, 1996; COD 2101476). The relaxed volume is 0.8% larger. In the measured cell, the relaxed fractional coordinates put every atom within 0.04 Å of its measured place."], "notes_on_the_results": {"notes": ["Relaxed PbB₄O₇: space group Pmn2_1, 24 atoms in the primitive cell, 8.65 Å³ per atom, 5.80 g/cm³", "Neighbours: Pb has 10 O at 2.51 to 3.04 Å [5 more O at 3.14 to 3.23 Å]. B1 and B2 have 4 O at 1.42 to 1.56 Å. O1 has 2 B at 1.46 Å (130° apart) and 1 Pb at 2.57 Å. O2 has 2 B at 1.42 and 1.45 Å (123° apart) and 2 Pb at 2.67 and 2.88 Å. O3 has 2 B at 1.44 and 1.46 Å (130° apart) and 2 Pb at 2.51 and 2.98 Å. O4 has 3 B (1 at 1.54 and 2 at 1.56 Å). The shortest Pb–B distance is 3.19 Å.", "Formation energy: −2.189 eV per atom, from fcc Pb (space group Fm-3m), α-rhombohedral B (space group R-3m) and O₂ molecules.", "Magnetism: no moments survive from a start with parallel spins.", "Band gap (revPBE+D3): 4.36 eV, indirect, from the zone-boundary point k = (0, 0.5, 0) to Γ. The least direct gap is 5.02 eV, at Γ. Spin–orbit coupling, which is left out, may narrow this gap. In our tests on 186 insulators with lead, pooled over methods from PBE and r²SCAN to hybrids and G₀W₀, it took 0.3 eV off the gap in the median, and up to 1.4. Here k is in the reciprocal axes of the conventional cell."]}, "run_times": {"this_calculation": ["revPBE+D3 single point, 2 runs (24 atoms): 22 s (196 k-points) and 44 s (60 k-points, spin-polarised) on 4 vCPUs.", "revPBE+D3 relaxation (24 atoms, 60 k-points, 6 steps): 36 s on 4 vCPUs (AMD EPYC).", "revPBE+D3 single point with band energies (24 atoms, 48 k-points, bands at 87 k-points): 15 s on 16 vCPUs (AMD EPYC).", "revPBE+D3 single point with band energies (24 atoms, 48 k-points, bands at 8 k-points): 18 s on 4 vCPUs (AMD EPYC).", "s-dftd3, D3 dispersion energies at several volumes (24 atoms): 1 s on 4 vCPUs (Intel Xeon).", "Together these used 12 vCPU-minutes."]}}